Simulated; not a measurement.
{"formula": "C3H2AgN3O2", "space_group": "P2_1/c", "property": "one free layer's structure and bands, and the energy to peel it off the crystal", "method": {"name": "r²SCAN+rVV10, with HSE06 for the gap that is marked so", "program": "dft", "known_error": "In our tests its exfoliation energies lay within the wide scatter of measurements for three crystals and 35% under the one measurement for a fourth, the gaps of 11 monolayers were on average a fifth narrower than tunnelling spectra give on a substrate (which itself narrows them), and the ionisation energies of three dichalcogenides were within 0.15 eV of the usual values on a substrate, so that with the narrow gaps their affinities came out 0.4 to 0.6 eV too large, while wide-gap BN's ionisation energy was 1.5 eV too small. Those tests were all without HSE06."}, "notes": ["The layers touch through hydrogen atoms and may be held by hydrogen bonds, which hold none of the crystals in our tests.", "X lies along the layer's a, and Y along its b.", "The layer's values leave out spin–orbit coupling.", "The shortest contact between the crystal's layers is N–H.", "The layer was relaxed with about 14 Å of vacuum between its images, keeping its symmetry, and wasn't tested for distortions or unstable vibrations. Its cell is converged to about 0.3% by its stress, with any steps made between relaxations in fixed cells.", "The space group and the ground state are the bulk crystal's, as are the sizes of the errors in the later notes, though their warnings about the method hold for the layer too.", "The remaining notes are on the crystal's structure and ground state.", "r²SCAN+rVV10 puts Cu's and Ag's filled d levels too high, so such a compound's gap is typically 0.6 to 1.1 eV too narrow, and can close."], "caution": "Some of these results are doubtful; see the notes after them.", "values": {"exfoliation_energy_meV_per_Å2": 28.2, "exfoliation_energy_meV_per_atom": 27, "layer_band_gap_eV": 1.67, "layer_gap_is_direct": null, "layer_least_direct_gap_eV": 1.69, "layer_least_direct_gap_at": "a point 0.2 of the way from Γ to X", "layer_band_gap_hse06_eV": 2.88, "layer_ionisation_energy_eV": 6.46, "layer_electron_affinity_eV": 4.79, "layer_magnetic_order": "none", "layer_thickness_between_outermost_nuclei_Å": 10.28, "layer_strain_when_freed_percent": {"least": -0.3, "greatest": 0.1}, "layer_spacing_in_the_crystal_Å": 11.66, "shortest_contact_between_layers_Å": 2.0}, "structure": {"free_layer": {"layer_group_in_its_standard_setting": "p2_1/b11", "cell": {"a": 6.149, "b": 6.749, "gamma": 90.0}, "columns": ["element", "x", "y", "height_Å"], "atoms": [["Ag", 0.1086, 0.2645, -0.355], ["Ag", 0.6086, 0.2355, -0.355], ["Ag", 0.3914, 0.7645, 0.355], ["Ag", 0.8914, 0.7355, 0.355], ["C", 0.3581, 0.867, -4.1], ["C", 0.8581, 0.633, -4.1], ["C", 0.3612, 0.7846, -2.8], ["C", 0.8612, 0.7154, -2.8], ["C", 0.3637, 0.5689, -2.548], ["C", 0.8637, 0.9311, -2.548], ["C", 0.1363, 0.0689, 2.548], ["C", 0.6363, 0.4311, 2.548], ["C", 0.1388, 0.2846, 2.8], ["C", 0.6388, 0.2154, 2.8], ["C", 0.1419, 0.367, 4.1], ["C", 0.6419, 0.133, 4.1], ["O", 0.3595, 0.0903, -1.924], ["O", 0.8595, 0.4097, -1.924], ["O", 0.3715, 0.5066, -1.372], ["O", 0.8715, 0.9934, -1.372], ["O", 0.1285, 0.0066, 1.372], ["O", 0.6285, 0.4934, 1.372], ["O", 0.1405, 0.5903, 1.924], ["O", 0.6405, 0.9097, 1.924], ["N", 0.356, 0.9424, -5.141], ["N", 0.856, 0.5576, -5.141], ["N", 0.3572, 0.4469, -3.592], ["N", 0.8572, 0.0531, -3.592], ["N", 0.3622, 0.9008, -1.738], ["N", 0.8621, 0.5992, -1.738], ["N", 0.1379, 0.4008, 1.738], ["N", 0.6379, 0.0992, 1.738], ["N", 0.1428, 0.9469, 3.592], ["N", 0.6428, 0.5531, 3.592], ["N", 0.144, 0.4424, 5.141], ["N", 0.644, 0.0576, 5.141], ["H", 0.3511, 0.4971, -4.542], ["H", 0.8511, 0.0029, -4.542], ["H", 0.3587, 0.2984, -3.415], ["H", 0.8587, 0.2016, -3.415], ["H", 0.1413, 0.7984, 3.415], ["H", 0.6413, 0.7016, 3.415], ["H", 0.1489, 0.9971, 4.542], ["H", 0.6489, 0.5029, 4.542]], "relaxed_in": "r²SCAN+rVV10"}, "bulk_crystal": {"cell": {"a": 11.716, "b": 6.767, "c": 6.141, "beta": 95.77}, "sites": [["Ag", "4e", 0.0307, 0.2347, 0.401], ["C", "4e", 0.2172, 0.5677, 0.6811], ["C", "4e", 0.2402, 0.7172, 0.1876], ["C", "4e", 0.3521, 0.6375, 0.2141], ["O", "4e", 0.1155, 0.5085, 0.6539], ["O", "4e", 0.1661, 0.0889, 0.6735], ["N", "4e", 0.1497, 0.5997, 0.1676], ["N", "4e", 0.3054, 0.0557, 0.2049], ["N", "4e", 0.4423, 0.5659, 0.2356], ["H", "4e", 0.2875, 0.203, 0.1998], ["H", "4e", 0.3892, 0.0135, 0.2257]], "relaxed_in": "r²SCAN+rVV10", "starting_structure": "a measured one from the Crystallography Open Database"}}, "ground_state": {"method": "r²SCAN+rVV10", "program": "dft", "energy_above_hull_meV_per_atom": 408, "magnetic_order": "none"}, "notes_on_the_results": {"notes": ["The layer's gap comes out indirect, with its valence top at a point 0.5 of the way from Γ to X and its conduction bottom at Γ, but by under 0.1 eV, too little for the method to settle.", "In HSE06, by the DFT code, at the same positions and without spin–orbit coupling, the layer's gap is 2.88 eV, direct or nearly so. The crystal's gap in HSE06 is 2.73 eV."]}, "run_times": {"this_property": ["r²SCAN+rVV10 single point, 15 runs (44 atoms): from 10 s (48 k-points) to 17 s (16 k-points, cell with vacuum) on 16 vCPUs (AMD EPYC), summing to 3.3 min.", "r²SCAN+rVV10 relaxation in a fixed cell, 8 runs (44 atoms): from 22 s (16 k-points, cell with vacuum, 7 steps) to 31 s (16 k-points, cell with vacuum, 9 steps) on 16 vCPUs (AMD EPYC), summing to 3.7 min.", "r²SCAN+rVV10 single point with band energies, 2 runs (44 atoms, 16 k-points, cell with vacuum): 27 s (bands at 38 k-points) and 31 s (bands at 32 k-points) on 16 vCPUs (AMD EPYC).", "HSE06 single point with band energies, 2 runs (44 atoms): 25 s (24 k-points, bands at 1 k-point) and 29 s (9 k-points, bands at 5 k-points, cell with vacuum) on 32 vCPUs (AMD EPYC).", "Together these used 2.6 vCPU-hours."]}}